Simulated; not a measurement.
{"material": "amorphous SiO₂/largely crystalline HfO₂ with an oxide layer of 50% Ga and 50% Nb", "family": "dipole layers between amorphous silica and largely crystalline hafnia", "design": {"dopant": "Ga", "codopant": "Nb", "share": 50}, "added_cations_1e14_per_cm2": {"Ga": 3.63, "Nb": 3.63}, "method": "Learned potentials made this structure. NEP89 quenched the two films, and PET-MAD relaxed them, and then, with every mass set to 25 u, melted the middle of the stack at 5000 K, held it at 3200 K for 4.5 ps, cooled it to 1400 K in 9 ps and then to 100 K, and relaxed it. r²SCAN at 500 eV (PAW, Γ point, dipole correction) then relaxed it for up to 12 steps, towards 0.12 eV/Å. Atoms tagged 0 stayed where the potentials put them, and those tagged 2 moved as one body. The undoped stacks' and crystalline oxides' values were calculated beforehand in the DFT code, with the same PAW files. A threshold shift is the vacuum step of a blank, which is the same stack with a layer of HfO₂, less this stack's.", "check_against_measurements": "This method missed its check: for six elements, differences between mean shifts were 0.32 V off, where 0.25 was allowed and predicting no change gives 0.44. That supports a large change's direction, and not its size. The other quantities are unchecked. No measured shift was compared for Ga. No measured shift was compared for Nb.", "limits": "There is no silicon channel, gate metal or fixed charge, and the layer was put at the interface by hand. The potentials have no explicit long-range electrostatics. PET-MAD's energies favour large dipoles more than r²SCAN's do, so it probably exaggerates differences between layers. The slab's free faces can set its gap. The melt's height is fixed by an assumed volume for each oxide, which the added thickness mostly repeats.", "note": "This is one small glass. Its step scatters from glass to glass by 0.6 to 1.2 V, depending on the layer, so only the mean of many is a prediction. A state's shares are as the DFT code divides it among the atoms, and another division would give other shares.", "zero_of_the_shifts": "The blank only adds HfO₂ to HfO₂, which should shift nothing, yet its vacuum step lies 0.26 ± 0.05 V from that of the stack with no layer, for an unknown cause. So the zero of these shifts is unsure by about that much, and those from the blank were mostly more negative than the measured ones. This layer's mean shift is negative from the blank and positive from the stack with no layer, so the calculation doesn't show which way it moves a threshold.", "threshold_shift_of_all_cells_V": {"mean": -0.053, "standard_error": 0.07, "cells": 127, "mean_from_the_stack_with_no_layer": 0.209}, "r2SCAN": {"vacuum_step_hafnia_less_silica_eV": -1.927, "slab_gap_eV": 2.845, "highest_filled_state_shares": {"Si": 0.03, "O": 0.97, "Hf": 0.0, "Ga": 0.0, "Nb": 0.0}, "lowest_empty_state_shares": {"Si": 0.0, "O": 0.3, "Hf": 0.04, "Ga": 0.01, "Nb": 0.64}, "threshold_shift_V": 0.301, "largest_force_left_eV_per_angstrom": 0.105, "dopants": {"Ga": {"effective_coordination_number": 4.46, "oxygen_bond_angstrom": 1.894, "share_of_its_oxygens_on_Si": 0.11, "share_of_its_oxygens_on_Hf": 0.83}, "Nb": {"effective_coordination_number": 4.89, "oxygen_bond_angstrom": 1.947, "share_of_its_oxygens_on_Si": 0.17, "share_of_its_oxygens_on_Hf": 0.78}}, "Si_O_Si_bridges": 44, "oxygens_on_one_Si": 8, "O_O_bonds": 0}, "structure_from_the_learned_potentials": {"cell_angstrom": [10.5, 10.5, 29.0], "elements": "Si Si O O Si O O Si O Si Si Si O O O O Si Si O O O O Si O O O O O Si O Si O O O O O Si O Si O Si O O O O O O O O O Si O Si Si Si Si O Si O O O O O Si Si O O O O O O Si O O O O O O Hf O O O O O Hf O O Hf O Hf O O Hf O O O Hf Hf O Hf Hf O O Hf O O O O Hf Hf O Hf Hf Hf O O O O Hf O O O O O O O Hf O Hf Hf O O Hf O O O O Hf Hf Hf O Hf O O O Ga O O O O Ga Nb Nb O Ga O Ga Nb O O O Nb O O O O O O", "tags": "100111101110010111010010101001011010100111000111111010001110000100111010112212212112222221111121121222211212222121211112221111112122212121211122111111111111111111111111", "positions_angstrom": [[9.602, 5.519, 13.561], [10.06, 7.42, 6.202], [2.42, 7.739, 7.341], [3.53, 8.092, 9.693], [9.097, 8.273, 12.981], [0.622, 3.447, 9.347], [3.336, 6.164, 11.494], [6.4, 3.985, 6.749], [5.576, 10.433, 10.549], [2.751, 0.707, 13.636], [8.58, 2.233, 11.344], [7.18, 6.887, 5.896], [9.618, 8.591, 7.254], [4.075, 0.551, 12.714], [2.889, 2.609, 8.265], [0.936, 9.742, 10.125], [1.09, 2.763, 10.755], [7.765, 4.696, 9.473], [6.654, 5.325, 5.806], [2.056, 3.82, 11.511], [2.307, 5.9, 5.545], [6.117, 7.909, 5.165], [3.522, 4.565, 11.344], [0.992, 3.598, 6.739], [4.17, 4.243, 9.889], [8.722, 7.001, 5.336], [8.752, 5.319, 14.902], [6.251, 1.048, 8.313], [8.091, 9.01, 7.619], [5.697, 2.66, 14.718], [3.432, 8.661, 8.191], [2.026, 1.456, 10.368], [1.488, 0.249, 12.745], [0.709, 1.144, 8.186], [6.7, 5.548, 10.488], [4.889, 4.062, 7.318], [8.044, 6.209, 11.187], [2.571, 5.163, 8.019], [4.986, 8.916, 5.79], [1.981, 8.296, 11.923], [1.686, 0.329, 9.2], [7.206, 7.875, 16.55], [0.806, 8.001, 5.298], [0.138, 6.085, 6.963], [6.625, 2.439, 6.168], [8.603, 8.905, 14.405], [8.039, 0.939, 10.512], [7.984, 7.654, 11.936], [9.958, 9.346, 12.181], [8.908, 5.88, 9.797], [3.365, 7.742, 11.267], [2.778, 10.134, 8.184], [0.99, 9.56, 11.744], [1.266, 2.675, 8.074], [3.678, 4.028, 8.385], [6.469, 0.862, 6.688], [4.518, 4.039, 12.46], [5.186, 10.009, 12.074], [8.122, 3.375, 10.298], [7.447, 4.266, 7.948], [7.717, 10.283, 6.632], [4.834, 8.659, 7.397], [3.55, 8.438, 5.104], [6.877, 0.258, 9.631], [1.484, 5.181, 6.794], [7.299, 7.582, 7.382], [2.651, 2.308, 14.118], [7.66, 9.428, 9.105], [10.223, 2.319, 11.51], [5.354, 0.035, 5.763], [4.573, 8.506, 12.042], [2.321, 7.546, 5.726], [4.431, 7.965, 15.542], [7.817, 0.747, 20.219], [3.722, 4.234, 23.845], [6.167, 7.728, 23.893], [6.453, 4.746, 16.675], [6.487, 5.976, 22.081], [7.604, 0.729, 22.361], [9.653, 7.676, 16.806], [3.766, 5.973, 21.884], [2.884, 9.99, 17.89], [2.72, 7.744, 20.157], [9.021, 9.476, 21.884], [7.604, 4.228, 22.367], [8.975, 7.729, 23.841], [3.721, 0.729, 23.836], [2.355, 7.726, 22.362], [6.162, 0.724, 23.886], [8.126, 5.992, 16.587], [0.463, 9.079, 19.001], [0.31, 6.19, 18.856], [9.216, 9.613, 19.833], [0.996, 4.509, 16.565], [8.968, 0.731, 23.837], [4.828, 6.88, 17.936], [3.531, 6.327, 16.436], [10.269, 5.976, 23.47], [10.376, 4.08, 20.096], [2.356, 4.228, 22.367], [5.02, 9.474, 23.464], [6.486, 2.479, 22.078], [1.241, 9.477, 22.082], [1.304, 4.187, 18.615], [7.951, 2.16, 12.824], [6.166, 4.224, 23.896], [7.98, 2.163, 18.05], [9.014, 2.482, 21.884], [5.018, 5.975, 23.472], [2.352, 0.728, 22.365], [3.765, 2.484, 21.886], [9.062, 5.727, 19.738], [7.607, 7.726, 22.366], [4.041, 2.555, 19.725], [1.236, 5.976, 22.075], [7.871, 9.665, 18.23], [5.563, 2.343, 18.233], [8.245, 7.781, 20.122], [9.227, 2.443, 19.758], [8.973, 4.234, 23.842], [3.768, 9.474, 21.88], [1.235, 2.477, 22.075], [5.051, 0.741, 20.057], [5.283, 7.89, 20.178], [2.865, 5.432, 18.127], [0.093, 2.356, 18.104], [1.312, 0.633, 18.566], [0.034, 2.328, 15.336], [10.268, 9.476, 23.471], [3.945, 6.145, 19.728], [0.917, 7.724, 23.892], [0.911, 0.728, 23.894], [5.017, 2.477, 23.471], [5.2, 4.378, 19.511], [0.916, 4.224, 23.892], [7.788, 4.028, 20.178], [3.724, 7.727, 23.835], [3.908, 9.511, 19.748], [10.266, 2.477, 23.469], [6.511, 7.961, 18.612], [8.122, 0.704, 15.712], [6.848, 1.21, 14.211], [6.491, 9.475, 22.073], [9.014, 5.979, 21.884], [2.547, 2.43, 18.38], [4.275, 3.508, 14.132], [6.462, 10.178, 13.013], [7.261, 6.075, 18.675], [2.521, 0.597, 20.231], [3.24, 4.664, 15.167], [9.412, 1.702, 16.695], [1.282, 3.629, 15.009], [6.741, 3.936, 18.312], [10.13, 10.421, 16.994], [6.484, 0.725, 18.756], [5.472, 0.103, 15.598], [0.761, 7.666, 17.85], [4.122, 9.639, 16.235], [2.672, 4.25, 20.266], [0.45, 4.618, 13.673], [8.836, 4.579, 17.857], [8.64, 9.27, 16.279], [10.079, 7.055, 13.416], [2.056, 7.557, 16.627], [8.667, 5.185, 12.306], [10.377, 0.79, 20.055], [5.341, 9.65, 18.103], [2.806, 10.355, 15.015]]}, "structure_after_r2SCAN": {"cell_angstrom": [10.5, 10.5, 29.0], "elements": "Si Si O O Si O O Si O Si Si Si O O O O Si Si O O O O Si O O O O O Si O Si O O O O O Si O Si O Si O O O O O O O O O Si O Si Si Si Si O Si O O O O O Si Si O O O O O O Si O O O O O O Hf O O O O O Hf O O Hf O Hf O O Hf O O O Hf Hf O Hf Hf O O Hf O O O O Hf Hf O Hf Hf Hf O O O O Hf O O O O O O O Hf O Hf Hf O O Hf O O O O Hf Hf Hf O Hf O O O Ga O O O O Ga Nb Nb O Ga O Ga Nb O O O Nb O O O O O O", "tags": "100111101110010111010010101001011010100111000111111010001110000100111010112212212112222221111121121222211212222121211112221111112122212121211122111111111111111111111111", "positions_angstrom": [[9.754, 5.324, 13.541], [10.06, 7.42, 6.202], [2.42, 7.739, 7.341], [3.564, 8.046, 9.671], [9.232, 8.072, 12.994], [0.648, 3.428, 9.372], [3.384, 6.074, 11.491], [6.4, 3.985, 6.749], [5.585, 10.36, 10.52], [2.862, 0.485, 13.646], [8.626, 2.144, 11.341], [7.18, 6.887, 5.896], [9.618, 8.591, 7.254], [4.171, 0.354, 12.709], [2.889, 2.609, 8.265], [0.95, 9.714, 10.132], [1.124, 2.714, 10.762], [7.807, 4.606, 9.474], [6.654, 5.325, 5.806], [2.112, 3.74, 11.529], [2.307, 5.9, 5.545], [6.117, 7.909, 5.165], [3.577, 4.478, 11.351], [0.992, 3.598, 6.739], [4.202, 4.196, 9.882], [8.722, 7.001, 5.336], [8.872, 5.092, 14.858], [6.251, 1.048, 8.313], [8.091, 9.01, 7.619], [5.764, 2.349, 14.665], [3.432, 8.661, 8.191], [2.058, 1.416, 10.36], [1.566, 0.13, 12.76], [0.709, 1.144, 8.186], [6.786, 5.424, 10.546], [4.889, 4.062, 7.318], [8.161, 6.06, 11.195], [2.571, 5.163, 8.019], [4.986, 8.916, 5.79], [2.067, 8.223, 11.891], [1.68, 0.31, 9.195], [7.313, 7.532, 16.545], [0.806, 8.001, 5.298], [0.138, 6.085, 6.963], [6.625, 2.439, 6.168], [8.688, 8.626, 14.426], [8.048, 0.864, 10.522], [8.107, 7.484, 11.96], [10.05, 9.197, 12.228], [8.97, 5.77, 9.772], [3.435, 7.646, 11.233], [2.778, 10.134, 8.184], [1.056, 9.467, 11.738], [1.266, 2.675, 8.074], [3.678, 4.028, 8.385], [6.469, 0.862, 6.688], [4.582, 3.93, 12.453], [5.284, 9.853, 12.032], [8.179, 3.266, 10.263], [7.447, 4.266, 7.948], [7.717, 10.283, 6.632], [4.834, 8.659, 7.397], [3.55, 8.438, 5.104], [6.88, 0.231, 9.617], [1.484, 5.181, 6.794], [7.299, 7.582, 7.382], [2.784, 2.076, 14.125], [7.662, 9.403, 9.102], [10.267, 2.231, 11.508], [5.354, 0.035, 5.763], [4.685, 8.348, 11.997], [2.321, 7.546, 5.726], [4.542, 7.659, 15.558], [7.96, 0.379, 20.215], [3.871, 3.84, 23.832], [6.316, 7.334, 23.88], [6.61, 4.342, 16.651], [6.636, 5.582, 22.068], [7.753, 0.334, 22.348], [9.743, 7.352, 16.831], [3.915, 5.579, 21.872], [3.011, 9.626, 17.864], [2.858, 7.356, 20.137], [9.17, 9.082, 21.871], [7.753, 3.834, 22.354], [9.124, 7.335, 23.829], [3.87, 0.335, 23.823], [2.504, 7.332, 22.35], [6.311, 0.33, 23.873], [8.225, 5.652, 16.566], [0.603, 8.704, 19.012], [0.449, 5.824, 18.861], [9.353, 9.236, 19.822], [1.129, 4.172, 16.576], [9.118, 0.336, 23.824], [4.96, 6.503, 17.927], [3.631, 6.014, 16.427], [10.418, 5.582, 23.457], [10.516, 3.71, 20.083], [2.504, 3.834, 22.354], [5.169, 9.08, 23.451], [6.635, 2.084, 22.066], [1.39, 9.083, 22.07], [1.45, 3.814, 18.612], [8.032, 2.035, 12.84], [6.315, 3.829, 23.883], [8.131, 1.831, 18.049], [9.163, 2.088, 21.872], [5.167, 5.581, 23.459], [2.501, 0.334, 22.352], [3.914, 2.09, 21.873], [9.196, 5.358, 19.716], [7.756, 7.332, 22.353], [4.191, 2.169, 19.714], [1.385, 5.582, 22.062], [7.968, 9.322, 18.244], [5.71, 1.949, 18.234], [8.394, 7.402, 20.098], [9.378, 2.07, 19.758], [9.122, 3.84, 23.829], [3.917, 9.08, 21.867], [1.384, 2.083, 22.062], [5.191, 0.344, 20.056], [5.421, 7.511, 20.174], [3.001, 5.07, 18.115], [0.241, 2.0, 18.092], [1.447, 0.26, 18.553], [0.181, 2.02, 15.317], [10.417, 9.082, 23.459], [4.085, 5.755, 19.711], [1.066, 7.33, 23.879], [1.06, 0.334, 23.881], [5.166, 2.083, 23.458], [5.339, 3.987, 19.501], [1.065, 3.83, 23.88], [7.935, 3.647, 20.158], [3.874, 7.333, 23.822], [4.025, 9.125, 19.729], [10.415, 2.083, 23.456], [6.625, 7.582, 18.607], [8.269, 0.405, 15.704], [6.996, 0.966, 14.196], [6.64, 9.081, 22.06], [9.164, 5.584, 21.871], [2.698, 2.047, 18.376], [4.386, 3.269, 14.083], [6.59, 10.004, 12.939], [7.374, 5.696, 18.67], [2.655, 0.201, 20.22], [3.354, 4.389, 15.159], [9.576, 1.371, 16.675], [1.399, 3.356, 14.992], [6.891, 3.561, 18.296], [10.238, 10.083, 17.027], [6.621, 0.345, 18.766], [5.657, -0.231, 15.579], [0.864, 7.301, 17.849], [4.275, 9.343, 16.211], [2.824, 3.864, 20.253], [0.58, 4.404, 13.691], [8.982, 4.256, 17.824], [8.729, 8.948, 16.296], [10.235, 6.863, 13.41], [2.124, 7.183, 16.603], [8.838, 5.014, 12.266], [10.514, 0.412, 20.04], [5.451, 9.264, 18.085], [2.956, 10.104, 15.004]]}, "run_times": ["melt and quench of 2 cells with the learned potential PET-MAD, 64 runs (168 atoms): 3,096 to 5,842 s each on 4 vCPUs (AMD EPYC, Intel Xeon).", "r²SCAN relaxation, 127 runs (168 atoms): 116 to 860 s each on 16 vCPUs (AMD EPYC, Intel Xeon).", "HSE06 single point, 4 runs (168 atoms): 423 to 811 s each on 16 vCPUs (AMD EPYC, Intel Xeon)."]}